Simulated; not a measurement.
{"formula": "Sc4AuC2Sb", "space_group": "P-6m2", "property": "relaxed structure and formation energy", "method": {"name": "r²SCAN", "program": "dft", "known_error": "On alloys and other crystals with few anions or none in our tests, it missed measured formation enthalpies by 0.05 eV per atom and volumes by 1.5% on average. Its competing phases and elements may have used any of our builds. Put on one zero, their energies agreed within 0.13 meV per atom in nine of ten, but about one magnetic run in fifty ended in another state."}, "notes": ["A learned potential took the relaxation's first steps, and DFT finished it. No distortion of lower symmetry was looked for, except any that an order of spins or orbitals brings, so the crystal may be unstable against one.", "The values with spin–orbit coupling rest on a further run, with no atom moved and the spins started along c. All the others leave it out.", "The hull is built from a list of measured and predicted phases of these elements, in the same method. Most of those were relaxed by a learned potential and then loosely by DFT, which in a few left the potential's cell as it was.", "In our tests the cohesive energies of 22 transition metals missed by 0.4 eV per atom on average, and a compound carries its elements' errors in proportion.", "The states at the Fermi level are averaged over about 0.1 eV.", "A label such as Sc1 counts that element's sites, in the structure's order.", "Our list of phases has no other structure of this formula, so none was compared.", "r²SCAN can give a metal moments that are too large, or that the real one lacks, and can choose the wrong order."], "caution": "Some of these results are doubtful; see the notes after them.", "structure": {"cell": {"a": 3.409, "c": 13.816}, "sites": [["Sc", "2g", 0, 0, 0.3276], ["Sc", "2h", "1/3", "2/3", 0.1537], ["Au", "1a", 0, 0, 0], ["C", "2i", "2/3", "1/3", 0.2428], ["Sb", "1d", "1/3", "2/3", 0.5]], "relaxed_in": "r²SCAN", "before_relaxation": {"source": "a calculated one from the Open Quantum Materials Database", "space_group": "P-6m2", "cell": {"a": 3.412, "c": 13.892}, "sites": [["Sc", "2g", 0, 0, 0.3276], ["Sc", "2h", "1/3", "2/3", 0.155], ["Au", "1a", 0, 0, 0], ["C", "2i", "2/3", "1/3", 0.2421], ["Sb", "1d", "1/3", "2/3", 0.5]]}}, "values": {"formation_energy_eV_per_atom": -0.789, "energy_above_hull_meV_per_atom": 34, "cohesive_energy_eV_per_atom": 5.45, "band_gap_eV": 0.0, "states_at_fermi_level_per_eV_per_atom": 0.36, "unenhanced_sommerfeld_coefficient_mJ_per_K2_per_mol_of_atoms": 0.84, "density_g_per_cm3": 6.24, "volume_Å3_per_atom": 17.38, "magnetic_order": "ferromagnetic", "kind_of_order_is_decided_in_this_method": false, "net_moment_μB_per_formula_unit": 0.69, "formation_energy_with_spin_orbit_eV_per_atom": -0.791, "band_gap_with_spin_orbit_eV": 0.0, "states_at_fermi_level_with_spin_orbit_per_eV_per_atom": 0.36, "dimensions_of_bonding": 3, "is_polar": false, "nearest_neighbours_Å": {"Sc–C": 2.29, "Sc–Au": 2.9, "Sc–Sb": 3.09}, "neighbours": {"Sc1": "3 C at 2.29 Å, 3 Sb at 3.09 Å and 9 Sc (3 at 3.11 and 6 at 3.41 Å)", "Sc2": "3 C at 2.32 Å, 3 Au at 2.90 Å and 9 Sc (3 at 3.11 and 6 at 3.41 Å)", "Au": "6 Sc at 2.90 Å and 6 Au at 3.41 Å", "C": "6 Sc (3 at 2.29 and 3 at 2.32 Å) [CSc₆ octahedron, angles 85 to 96°]", "Sb": "6 Sc at 3.09 Å and 6 Sb at 3.41 Å [anticuboctahedron]"}, "lowest_mixture_of_other_formulas": [{"formula": "Sc4CSb2", "space_group": "I4/mmm", "share_of_atoms": 0.438, "formation_energy_eV_per_atom": -0.993, "structure_is_from": "OQMD"}, {"formula": "Sc15C19", "space_group": "P4/mnc", "share_of_atoms": 0.206, "formation_energy_eV_per_atom": -0.563, "structure_is_from": "the Materials Project"}, {"formula": "ScAu2", "space_group": "I4/mmm", "share_of_atoms": 0.188, "formation_energy_eV_per_atom": -0.874, "structure_is_from": "the Materials Project"}, {"formula": "Sc4C3", "space_group": "I-43d", "share_of_atoms": 0.169, "formation_energy_eV_per_atom": -0.641, "structure_is_from": "the Materials Project"}], "energy_above_that_mixture_meV_per_atom": 34}, "notes_on_the_results": {"notes": ["Through its 3 C, each Sc shares edges with 3 Sc, and corners with 9 Sc (Sc–C–Sc 94 to 179°). That count leaves out Au and Sb.", "The formation energy is relative to hcp Sc (ferromagnetic in r²SCAN, unlike the real metal; the moments lower that metal by about 40 meV per Sc atom), fcc Au, graphite and rhombohedral Sb.", "The magnetic order is undecided, since a rougher run with opposed spins, which are slight within the atomic spheres, ended near or below parallel spins and wasn't followed up."]}, "run_times": {"relaxation_and_ground_state": ["The learned potential PET-MAD, first guess at the structure, which DFT may not use (8 atoms): 11 s on 4 vCPUs (AMD EPYC).", "r²SCAN single point, 8 runs (8 atoms): from 12 s (98 k-points, spin-polarised) to 41 s (900 k-points, spin-polarised) on 4 vCPUs (AMD EPYC), summing to 2.8 min.", "r²SCAN single point, 3 runs (16 atoms, spin-polarised, light settings): from 10 s to 42 s (both of those: 288 k-points) on 16 vCPUs (AMD EPYC), summing to 78 s.", "r²SCAN relaxation, 3 runs (8 atoms): from 18 s (900 k-points, 5 steps) to 23 s (900 k-points, spin-polarised, 5 steps) on 16 vCPUs (AMD EPYC), summing to 61 s.", "r²SCAN relaxation (8 atoms, 363 k-points, 5 steps): 19 s on 4 vCPUs (AMD EPYC).", "r²SCAN single point with band energies (8 atoms, 900 k-points, bands at 144 k-points, spin-polarised): 20 s on 16 vCPUs (AMD EPYC).", "r²SCAN single point with density of states (8 atoms, 243 k-points, 1,944-point k-mesh for the density of states, spin-polarised): 15 s on 16 vCPUs (AMD EPYC).", "r²SCAN+SOC single point with density of states (8 atoms, 243 k-points, 1,944-point k-mesh for the density of states): 33 s on 16 vCPUs (AMD EPYC).", "Together these used 69 vCPU-minutes."]}}